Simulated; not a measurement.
{"material": "amorphous SiO₂/largely crystalline HfO₂ with an oxide layer of 75% Ga and 25% Al", "family": "dipole layers between amorphous silica and largely crystalline hafnia", "design": {"dopant": "Al", "codopant": "Ga", "share": 75}, "added_cations_1e14_per_cm2": {"Al": 1.81, "Ga": 5.44}, "method": "Learned potentials made this structure. NEP89 quenched the two films, and PET-MAD relaxed them, and then, with every mass set to 25 u, melted the middle of the stack at 5000 K, held it at 3200 K for 4.5 ps, cooled it to 1400 K in 9 ps and then to 100 K, and relaxed it. r²SCAN at 500 eV (PAW, Γ point, dipole correction) then relaxed it for up to 12 steps, towards 0.12 eV/Å. Atoms tagged 0 stayed where the potentials put them, and those tagged 2 moved as one body. The undoped stacks' and crystalline oxides' values were calculated beforehand in the DFT code, with the same PAW files. A threshold shift is the vacuum step of a blank, which is the same stack with a layer of HfO₂, less this stack's.", "check_against_measurements": "This method missed its check: for six elements, differences between mean shifts were 0.32 V off, where 0.25 was allowed and predicting no change gives 0.44. That supports a large change's direction, and not its size. The other quantities are unchecked. Measured with Al alone, in other stacks: +40 mV for each 10¹⁴/cm² (Suarez-Segovia et al., IEEE Electron Device Letters), and +0.12 V for 0.56 nm of its oxide (Zheng et al., IEEE Transactions on Electron Devices, 2022). No measured shift was compared for Ga.", "limits": "There is no silicon channel, gate metal or fixed charge, and the layer was put at the interface by hand. The potentials have no explicit long-range electrostatics. PET-MAD's energies favour large dipoles more than r²SCAN's do, so it probably exaggerates differences between layers. The slab's free faces can set its gap. The melt's height is fixed by an assumed volume for each oxide, which the added thickness mostly repeats.", "note": "This is one small glass. Its step scatters from glass to glass by 0.6 to 1.2 V, depending on the layer, so only the mean of many is a prediction. A state's shares are as the DFT code divides it among the atoms, and another division would give other shares.", "zero_of_the_shifts": "The blank only adds HfO₂ to HfO₂, which should shift nothing, yet its vacuum step lies 0.26 ± 0.05 V from that of the stack with no layer, for an unknown cause. So the zero of these shifts is unsure by about that much, and those from the blank were mostly more negative than the measured ones.", "threshold_shift_of_all_cells_V": {"mean": 0.098, "standard_error": 0.073, "cells": 128, "mean_from_the_stack_with_no_layer": 0.363}, "r2SCAN": {"vacuum_step_hafnia_less_silica_eV": -2.06, "slab_gap_eV": 4.265, "highest_filled_state_shares": {"O": 0.94, "Si": 0.0, "Hf": 0.03, "Al": 0.0, "Ga": 0.02}, "lowest_empty_state_shares": {"O": 0.4, "Si": 0.0, "Hf": 0.6, "Al": 0.0, "Ga": 0.0}, "threshold_shift_V": 1.033, "largest_force_left_eV_per_angstrom": 0.107, "dopants": {"Al": {"effective_coordination_number": 4.25, "oxygen_bond_angstrom": 1.806, "share_of_its_oxygens_on_Si": 0.22, "share_of_its_oxygens_on_Hf": 0.89}, "Ga": {"effective_coordination_number": 3.96, "oxygen_bond_angstrom": 1.845, "share_of_its_oxygens_on_Si": 0.45, "share_of_its_oxygens_on_Hf": 0.64}}, "Si_O_Si_bridges": 40, "oxygens_on_one_Si": 16, "O_O_bonds": 0}, "structure_from_the_learned_potentials": {"cell_angstrom": [10.5, 10.5, 29.0], "elements": "O Si O Si O O O O O O Si O Si O O O O Si O Si O O O Si O O Si O O O O Si Si Si O O Si O Si O O O O O O O Si Si Si O Si O Si Si O Si O O O O Si O Si Si O O O O O O Si O O Hf O O O O O O O Hf O O Hf O O Hf Hf Hf Hf O O O O O Hf O O O O O Hf O Hf Hf Hf O Hf O Hf Hf O O O Hf O Hf Hf O O O O Hf O O O O O O Hf O O Hf O O Hf O O Hf Hf O O O O Al Ga O Ga Al O O O Ga O O O O O O Ga Ga Ga O", "tags": "10001100010110110101101110011001111100011100111000100111100001000000010011211212221112221112221121211221212112211211211221221222211222112112221111111111111111111111", "positions_angstrom": [[2.737, 5.903, 10.925], [8.499, 0.38, 6.653], [6.005, 5.307, 8.246], [9.253, 5.872, 7.188], [6.071, 3.183, 18.119], [6.737, 3.619, 10.318], [2.183, 1.842, 8.434], [8.112, 10.235, 8.097], [0.698, 2.908, 6.514], [6.39, 8.822, 9.26], [9.8, 2.844, 7.361], [10.112, 7.519, 11.012], [1.044, 2.251, 9.496], [5.594, 0.103, 7.627], [0.27, 5.688, 12.822], [7.772, 0.929, 12.565], [1.512, 9.627, 8.103], [6.411, 8.019, 10.642], [10.091, 1.973, 8.697], [9.101, 6.654, 10.067], [1.489, 3.797, 9.848], [7.318, 10.379, 5.641], [6.541, 0.727, 10.198], [2.869, 4.32, 10.563], [6.507, 9.146, 11.817], [7.854, 5.862, 6.356], [1.434, 7.113, 6.339], [10.242, 0.436, 13.207], [2.845, 8.36, 10.055], [1.994, 0.681, 6.074], [9.397, 4.352, 7.727], [2.534, 8.631, 13.568], [8.756, 0.717, 13.849], [10.359, 7.264, 12.621], [2.992, 8.205, 15.04], [3.549, 7.908, 12.537], [5.011, 2.874, 6.438], [5.503, 6.865, 6.138], [4.252, 7.87, 6.146], [9.376, 5.091, 10.314], [2.878, 2.187, 14.149], [1.091, 1.385, 10.844], [9.069, 6.907, 8.452], [4.816, 9.271, 5.43], [7.62, 6.946, 10.691], [4.22, 4.1, 9.72], [9.989, 4.456, 13.564], [2.5, 8.381, 8.494], [2.096, 2.129, 6.83], [8.59, 2.023, 6.631], [3.548, 7.291, 11.058], [5.71, 4.23, 5.857], [5.738, 3.947, 9.122], [10.187, 4.41, 16.601], [8.973, 2.0, 14.821], [6.485, 0.288, 11.804], [9.106, 7.54, 13.583], [1.685, 7.072, 7.959], [0.053, 6.23, 6.22], [9.991, 10.393, 6.347], [1.025, 9.971, 6.573], [8.603, 4.01, 12.876], [6.66, 10.376, 8.809], [6.28, 5.552, 6.645], [3.852, 8.416, 7.613], [5.303, 1.534, 5.556], [3.381, 3.003, 6.404], [5.571, 2.79, 7.983], [1.128, 8.597, 5.744], [0.659, 3.278, 13.407], [5.718, 0.02, 6.004], [2.946, 6.941, 5.653], [10.193, 5.669, 17.606], [1.041, 9.543, 17.56], [6.397, 9.213, 21.75], [2.904, 0.285, 17.842], [1.188, 5.921, 19.84], [6.395, 3.966, 21.751], [0.829, 3.241, 16.386], [8.148, 3.64, 23.562], [8.147, 8.892, 23.563], [4.645, 5.081, 22.045], [4.587, 0.08, 19.893], [1.018, 2.674, 19.47], [9.904, 1.561, 19.549], [9.896, 9.214, 21.747], [1.154, 1.198, 23.51], [8.146, 10.329, 22.037], [1.318, 1.373, 12.763], [2.724, 1.602, 19.499], [9.842, 6.615, 19.326], [9.899, 1.24, 21.556], [4.648, 1.198, 23.509], [2.894, 3.968, 21.752], [3.65, 5.54, 17.702], [8.313, 10.019, 14.802], [4.648, 10.328, 22.038], [4.509, 2.609, 19.901], [1.144, 3.638, 23.57], [2.838, 5.203, 14.809], [2.666, 10.29, 13.337], [6.396, 6.491, 21.56], [2.896, 7.744, 23.141], [8.187, 5.304, 19.852], [2.896, 2.491, 23.137], [2.756, 1.77, 16.259], [9.897, 2.494, 23.138], [10.155, 8.496, 18.674], [4.485, 9.406, 18.18], [1.142, 8.891, 23.564], [1.146, 5.079, 22.044], [3.827, 6.544, 15.852], [2.979, 3.496, 11.956], [2.899, 1.244, 21.55], [9.655, 0.522, 17.726], [3.031, 6.614, 19.329], [4.642, 3.638, 23.565], [6.343, 6.634, 19.496], [8.236, 9.454, 18.212], [9.9, 3.963, 21.751], [8.139, 1.201, 23.507], [1.094, 0.685, 16.108], [1.152, 6.451, 23.514], [1.145, 10.33, 22.036], [4.729, 7.877, 19.577], [2.901, 6.494, 21.557], [2.895, 9.219, 21.755], [9.896, 6.49, 21.56], [8.148, 6.45, 23.515], [0.274, 8.652, 16.05], [6.242, 1.52, 19.459], [6.395, 1.241, 21.551], [4.648, 8.888, 23.563], [6.397, 7.742, 23.142], [4.3, 0.69, 15.613], [2.573, 8.212, 18.14], [9.897, 7.746, 23.139], [4.684, 5.254, 19.893], [1.098, 0.121, 19.821], [6.394, 2.493, 23.135], [8.148, 5.08, 22.042], [4.647, 6.448, 23.519], [9.033, 3.405, 17.235], [3.255, 2.874, 17.811], [5.105, 7.069, 10.726], [4.104, 0.792, 13.903], [8.116, 4.23, 11.199], [9.78, 4.912, 15.108], [2.468, 4.009, 13.603], [4.492, 3.931, 18.571], [6.37, 10.41, 18.054], [7.856, 7.877, 19.381], [8.069, 8.046, 16.563], [10.03, 1.759, 16.262], [5.588, 6.16, 15.126], [8.228, 0.047, 19.934], [5.186, 0.817, 12.589], [6.818, 5.701, 17.764], [5.188, 7.962, 16.982], [8.094, 2.545, 19.557], [6.656, 6.933, 16.342], [7.708, 4.036, 18.381], [9.228, 8.483, 15.123], [1.058, 8.238, 13.085]]}, "structure_after_r2SCAN": {"cell_angstrom": [10.5, 10.5, 29.0], "elements": "O Si O Si O O O O O O Si O Si O O O O Si O Si O O O Si O O Si O O O O Si Si Si O O Si O Si O O O O O O O Si Si Si O Si O Si Si O Si O O O O Si O Si Si O O O O O O Si O O Hf O O O O O O O Hf O O Hf O O Hf Hf Hf Hf O O O O O Hf O O O O O Hf O Hf Hf Hf O Hf O Hf Hf O O O Hf O Hf Hf O O O O Hf O O O O O O Hf O O Hf O O Hf O O Hf Hf O O O O Al Ga O Ga Al O O O Ga O O O O O O Ga Ga Ga O", "tags": "10001100010110110101101110011001111100011100111000100111100001000000010011211212221112221112221121211221212112211211211221221222211222112112221111111111111111111111", "positions_angstrom": [[2.673, 5.886, 10.856], [8.499, 0.38, 6.653], [6.005, 5.307, 8.246], [9.253, 5.872, 7.188], [5.85, 2.899, 18.083], [6.718, 3.565, 10.308], [2.183, 1.842, 8.434], [8.112, 10.235, 8.097], [0.698, 2.908, 6.514], [6.4, 8.807, 9.231], [9.8, 2.844, 7.361], [10.089, 7.421, 11.017], [1.042, 2.218, 9.502], [5.594, 0.103, 7.627], [0.21, 5.521, 12.814], [7.611, 0.847, 12.577], [1.512, 9.627, 8.103], [6.368, 7.976, 10.595], [10.091, 1.973, 8.697], [9.06, 6.602, 10.054], [1.478, 3.748, 9.896], [7.318, 10.379, 5.641], [6.468, 0.7, 10.197], [2.872, 4.299, 10.568], [6.422, 9.081, 11.792], [7.854, 5.862, 6.356], [1.434, 7.113, 6.339], [10.073, 0.237, 13.1], [2.822, 8.371, 10.064], [1.994, 0.681, 6.074], [9.397, 4.352, 7.727], [2.443, 8.464, 13.582], [8.615, 0.526, 13.807], [10.284, 7.094, 12.613], [2.886, 8.042, 15.063], [3.474, 7.778, 12.548], [5.011, 2.874, 6.438], [5.503, 6.865, 6.138], [4.252, 7.87, 6.146], [9.326, 5.038, 10.291], [2.708, 2.01, 14.116], [1.082, 1.309, 10.83], [9.069, 6.907, 8.452], [4.816, 9.271, 5.43], [7.577, 6.906, 10.662], [4.216, 4.106, 9.708], [9.909, 4.293, 13.539], [2.5, 8.381, 8.494], [2.096, 2.129, 6.83], [8.59, 2.023, 6.631], [3.501, 7.252, 11.03], [5.71, 4.23, 5.857], [5.738, 3.947, 9.122], [10.009, 4.133, 16.576], [8.846, 1.795, 14.782], [6.354, 0.217, 11.777], [8.978, 7.314, 13.516], [1.685, 7.072, 7.959], [0.053, 6.23, 6.22], [9.991, 10.393, 6.347], [1.025, 9.971, 6.573], [8.506, 3.899, 12.862], [6.66, 10.376, 8.809], [6.28, 5.552, 6.645], [3.852, 8.416, 7.613], [5.303, 1.534, 5.556], [3.381, 3.003, 6.404], [5.571, 2.79, 7.983], [1.128, 8.597, 5.744], [0.549, 3.098, 13.335], [5.718, 0.02, 6.004], [2.946, 6.941, 5.653], [9.976, 5.383, 17.594], [0.826, 9.248, 17.522], [6.152, 8.93, 21.7], [2.695, -0.007, 17.788], [0.938, 5.641, 19.81], [6.149, 3.683, 21.701], [0.643, 2.96, 16.377], [7.902, 3.357, 23.512], [7.902, 8.608, 23.513], [4.4, 4.797, 21.995], [4.348, -0.208, 19.859], [0.784, 2.38, 19.428], [9.665, 1.273, 19.502], [9.65, 8.931, 21.697], [0.908, 0.915, 23.46], [7.9, 10.046, 21.987], [1.171, 1.167, 12.745], [2.493, 1.309, 19.451], [9.594, 6.338, 19.29], [9.654, 0.956, 21.506], [4.402, 0.915, 23.459], [2.648, 3.684, 21.702], [3.432, 5.254, 17.684], [8.184, 9.809, 14.745], [4.402, 10.045, 21.988], [4.28, 2.313, 19.86], [0.899, 3.355, 23.52], [2.581, 5.015, 14.84], [2.542, 10.116, 13.332], [6.151, 6.207, 21.51], [2.65, 7.461, 23.092], [7.935, 5.029, 19.808], [2.65, 2.208, 23.087], [2.545, 1.5, 16.22], [9.651, 2.21, 23.088], [9.914, 8.214, 18.637], [4.26, 9.11, 18.186], [0.896, 8.608, 23.514], [0.901, 4.795, 21.994], [3.609, 6.315, 15.858], [3.044, 3.512, 11.969], [2.653, 0.961, 21.5], [9.432, 0.233, 17.68], [2.786, 6.319, 19.294], [4.397, 3.355, 23.516], [6.081, 6.357, 19.423], [8.002, 9.163, 18.15], [9.654, 3.68, 21.701], [7.894, 0.918, 23.457], [0.888, 0.397, 16.061], [0.907, 6.167, 23.464], [0.9, 10.047, 21.986], [4.457, 7.592, 19.603], [2.655, 6.211, 21.507], [2.649, 8.935, 21.705], [9.65, 6.207, 21.51], [7.903, 6.167, 23.465], [0.068, 8.351, 16.026], [6.025, 1.237, 19.409], [6.149, 0.957, 21.501], [4.402, 8.604, 23.513], [6.152, 7.459, 23.092], [4.139, 0.512, 15.568], [2.355, 7.898, 18.074], [9.651, 7.463, 23.089], [4.45, 4.956, 19.85], [0.868, -0.171, 19.766], [6.149, 2.21, 23.085], [7.903, 4.797, 21.992], [4.401, 6.164, 23.469], [8.827, 3.136, 17.177], [3.03, 2.596, 17.773], [5.053, 7.044, 10.675], [3.969, 0.654, 13.862], [8.09, 4.167, 11.182], [9.682, 4.698, 15.09], [2.351, 3.838, 13.569], [4.266, 3.637, 18.536], [6.133, 10.13, 18.02], [7.588, 7.602, 19.315], [7.845, 7.798, 16.484], [9.84, 1.484, 16.242], [5.34, 5.922, 15.078], [7.984, -0.229, 19.88], [5.024, 0.71, 12.531], [6.631, 5.408, 17.699], [5.048, 7.624, 17.081], [7.872, 2.277, 19.511], [6.465, 6.635, 16.281], [7.491, 3.757, 18.319], [9.037, 8.239, 15.066], [0.961, 8.057, 13.141]]}, "run_times": ["melt and quench of 2 cells with the learned potential PET-MAD, 64 runs (164 atoms): 2,758 to 4,999 s each on 4 vCPUs (AMD EPYC, Intel Xeon).", "r²SCAN relaxation, 128 runs (164 atoms): 114 to 558 s each on 16 vCPUs (AMD EPYC, Intel Xeon).", "HSE06 single point, 4 runs (164 atoms): 427 to 525 s each on 16 vCPUs (AMD EPYC)."]}